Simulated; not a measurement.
{"formula": "MgSn4As5", "space_group": "P3m1", "property": "plasma frequency and Fermi velocity", "method": {"name": "r²SCAN+rVV10", "program": "The DFT code and BoltzTraP2 26.3.1", "known_error": "In our tests on 28 metals, its plasma frequencies missed the measured ones by 13% in the median and were mostly too high, most of all in the magnets Fe and FeSn, at 1.7 and 2.6 times the measured."}, "notes": ["BoltzTraP2 interpolated the bands from 874 irreducible k-points. The sums over the Fermi surface are at 300 K, without spin–orbit coupling. The plasma frequency is Drude's, unscreened. All electrons are taken to have one mean free path λ, which isn't calculated. Correlations that make electrons heavier are left out."], "caution": "Some of these results are doubtful; see the notes after them.", "values": {"plasma_frequency_eV": 1.07, "rms_fermi_velocity_1e5_m_per_s": 3.46, "resistivity_times_mean_free_path_1e-16_ohm_m2": 155, "lowest_plasma_frequency_eV": 0.13, "highest_plasma_frequency_eV": 1.3, "resistivity_times_mean_free_path_along_best_axis_1e-16_ohm_m2": 104, "resistivity_times_mean_free_path_along_worst_axis_1e-16_ohm_m2": null}, "structure": {"cell": {"a": 4.141, "c": 41.287}, "sites": [["Mg", "1a", 0, 0, 0], ["Mg", "1a", 0, 0, 0.1714], ["Sn", "1a", 0, 0, 0.3619], ["Sn", "1a", 0, 0, 0.5778], ["Sn", "1a", 0, 0, 0.7961], ["Sn", "1b", "1/3", "2/3", 0.0949], ["Sn", "1b", "1/3", "2/3", 0.2663], ["Sn", "1b", "1/3", "2/3", 0.4828], ["Sn", "1b", "1/3", "2/3", 0.701], ["Sn", "1b", "1/3", "2/3", 0.9206], ["As", "1a", 0, 0, 0.0664], ["As", "1a", 0, 0, 0.2382], ["As", "1a", 0, 0, 0.4542], ["As", "1a", 0, 0, 0.6725], ["As", "1a", 0, 0, 0.8917], ["As", "1b", "1/3", "2/3", 0.156], ["As", "1b", "1/3", "2/3", 0.3301], ["As", "1b", "1/3", "2/3", 0.5463], ["As", "1b", "1/3", "2/3", 0.7645], ["As", "1b", "1/3", "2/3", 0.9826]], "relaxed_in": "r²SCAN+rVV10", "starting_structure": "a calculated one from the Alexandria database"}, "ground_state": {"method": "r²SCAN+rVV10", "program": "dft", "energy_above_hull_meV_per_atom": 105, "magnetic_order": "none"}, "notes_on_the_results": {"notes": ["The plasma frequency is 1.30 eV in the ab plane and 0.13 along c, with a root mean square of 1.07. On their own k-mesh, these sums have 0.11 states per eV and atom at the Fermi level.", "The resistivity times λ is 104 × 10⁻¹⁶ Ω m² in the ab plane and 9700 along c, with a harmonic mean of 155. A product of over 999 isn't given as a value, since it is only rough, and the k-mesh's noise can make it far too low.", "A plasma frequency under 0.2 eV may be mostly the k-mesh's noise.", "In this method it has few carriers, whose number rests on a slight overlap of the bands, so these figures are only rough."]}, "run_times": {"this_property": ["r²SCAN+rVV10 single point with band energies, 9 runs (20 atoms, 100 k-points): from 21 s (bands at 19 k-points) to 3.4 min (bands at 874 k-points) on 16 vCPUs, summing to 18 min.", "BoltzTraP2, band interpolation and Boltzmann transport, 5 runs (20 atoms, 8 bands): from 2 s (19 irreducible k-points) to 8 s (874 irreducible k-points) on 4 vCPUs (AMD EPYC), summing to 21 s.", "Together these used 4.9 vCPU-hours."]}}